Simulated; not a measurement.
{"formula": "La2ZnTiO6", "space_group": "P2_1/c", "property": "point defect", "of": {"defect": "Nb on Ti's site"}, "method": {"name": "r²SCAN supercell at one k-point, searched from several starting structures in PBEsol, relaxed in VASP, given its energies by single points in our DFT code, corrected for its size, and set against HSE06's band edges", "program": "VASP 6.6.1 for the supercells' structures, with our DFT code for their energies, our DFT code for the band edges and the permittivity, and pydefect 0.10.1 for the correction", "known_error": "Twenty donors' levels were 0.15 eV from measured ones on average, but the seven deeper than 0.1 eV were 0.4 off and the worst 1.4; formation energies were 0.5 eV off for Schottky and Frenkel pairs, nearly all in halides, and a like calculation of neutral oxygen vacancies was 0.8 eV off. All those tests but the oxygen vacancies' had VASP's energies for the supercells, and not our DFT code's. The cells weren't relaxed again in our DFT code, which would usually change the energies only slightly. A capture's relaxation and emission peak are more sensitive to that."}, "notes": ["Charges from +1 to −1 were calculated, in a supercell of 80 atoms whose images lie 11.1 Å apart. There, at one mean-value k-point, away from Γ, VASP relaxed eight defect structures with PBEsol, and then, with r²SCAN, the best at each charge that the defect held. A relaxation stops, often at its first step in the second functional, once it is predicted to gain under 4 meV more in the first or 8 meV in the second, and that gain is counted. One that runs out of steps may have up to 50 meV left. The size correction (after Kumagai and Oba) uses a static permittivity of 37 to 40 by axis.", "The remaining notes are on the crystal's structure and ground state.", "In a wide-gap oxide of Ti, V, Nb, Ta, Mo or W, the gap in r²SCAN is typically 0 to 15% below the measured edge of absorption, by our tests."], "caution": "Some of these results are doubtful; see the notes after them.", "values": {"host_band_gap_eV": 4.69, "stable_charges": [1, 0], "further_charges_may_be_stable": true, "transition_levels": [{"charges": "+1/0", "above_valence_band_eV": 4.04, "below_conduction_band_eV": 0.65}], "formation_energy_with_fermi_level_at_valence_band_top_eV": {"+1": -2.71, "0": 1.33, "-1": 6.96}, "formation_energy_with_fermi_level_in_mid_gap_eV": -0.36, "growth_for_these_energies": {"favours_the_defect": "most", "chemical_potentials_from_elements_at_0_K_eV": {"Nb": -2.96, "Ti": -4.09}, "in_equilibrium_with": ["elemental Zn", "solid ZnO from the Materials Project", "solid LaNbO₄ from the Materials Project", "solid La₃NbO₇ from the Materials Project"]}, "unpaired_electrons": {"+1": 0, "0": 1}, "capture_of_a_carrier": {"charge_before": 0, "captures": "hole", "zero_phonon_line_eV": 4.04, "relaxation_energy_eV": null, "mean_phonon_energy_meV": null, "huang_rhys_factor": null, "classical_barrier_to_nonradiative_capture_eV": null, "emission_peak_if_radiative_eV": null, "emission_width_at_300_K_eV": null}}, "structure": {"cell": {"a": 5.568, "b": 5.629, "c": 9.651, "beta": 125.17}, "sites": [["La", "4e", 0.2572, 0.0387, 0.7492], ["Zn", "2a", 0, 0, 0], ["Ti", "2d", 0.5, 0, 0.5], ["O", "4e", 0.1773, 0.0205, 0.2588], ["O", "4e", 0.2628, 0.7023, 0.0421], ["O", "4e", 0.3433, 0.2192, 0.0446]], "relaxed_in": "r²SCAN", "starting_structure": "a measured one from the Crystallography Open Database"}, "ground_state": {"method": "r²SCAN", "program": "our DFT code", "energy_above_hull_meV_per_atom": 0, "magnetic_order": "none"}, "notes_on_the_results": {"notes": ["Aligned by the mean electrostatic potential, HSE06's valence-band top lies 0.79 eV below r²SCAN's, and its conduction-band bottom 0.55 eV above r²SCAN's, whose gap is 3.35 eV with the supercell's settings. Unless it is said below, a deep level stays put while those edges move, so its depth changes by that edge's shift.", "The formation energies and levels are from single points in our DFT code with r²SCAN, at the same k-point, on the structures that VASP relaxed: the perfect cell's and the defect's at charges of +1, 0 and −1. The elements' energies are our DFT code's too, as the chemical potentials are. The structures, the spins, the orbitals that decide which states count and the relaxation that follows a capture are VASP's. So are r²SCAN's own gap and band edges above, and the energy by which the perfect crystal traps a carrier, which therefore compares only roughly with the energies here.", "At a charge of +1, it has 6 O at 2.00 Å, where Ti had 6 O at 1.96 Å. At a charge of 0, with one unpaired electron and 77% of the atoms' spin on one Nb, it has 6 O at 2.05 Å, where Ti had 6 O at 1.96 Å.", "At a charge of 0 the defect can capture a hole from the valence-band top, which frees 4.04 eV. The energy that the atoms then give to phonons is too sensitive to the small forces that were left on the initial structure, so it isn't given, and nor is what follows from it. Any error in HSE06's gap passes into these energies. Transitions within Nb's own d or f shells weren't calculated. The hole is taken from its band's edge, though by this method it first traps itself in this crystal, by 0.32 eV, which would lower the zero-phonon line by as much.", "Where Nb has a partly filled d or f shell, its levels are less sure, since r²SCAN misplaces such a shell. At a charge of −1 the extra electrons spread widely from each of the search's usual starting structures that settled in PBEsol, whose conduction band lies too low. A DX centre isn't ruled out.", "O₂ is taken as no richer than at 1000 K and 1 bar, and all else is at 0 K. With the Fermi level less than 2.71 eV above the valence-band top its energy is below zero, so it would form until it had pushed the Fermi level back.", "At a charge of −1, where it isn't stable, the last carriers may be the band's own, which only so small a cell holds near the defect. Only the nearest neighbours are listed, so longer bonds may be left out. In such a compound of Ti, HSE06's gap may be too wide as well as too narrow, and the levels' depths err with it. The edges' error also passes into the formation energies of charged states, and of those with a shallow or localised carrier."]}, "run_times": {"this_property": ["Our DFT code, r²SCAN single point, 5 runs: from 17 s (20 atoms, 36 k-points) to 2.2 min (80 atoms, 1 k-point, spin-polarised) on 4 vCPUs, summing to 5.8 min.", "Our DFT code, HSE06 single point with band energies (20 atoms, 24 k-points, bands at 5 k-points): 2.1 min on 16 vCPUs (AMD EPYC).", "Our DFT code, r²SCAN single point with band energies (20 atoms, 72 k-points, bands at 4 k-points): 25 s on 4 vCPUs (AMD EPYC).", "Our DFT code, r²SCAN DFPT Γ-point phonons, permittivity and Born charges with their ground state (20 atoms, 36 k-points, further k-points of its own for the field's response): 48 s on 16 vCPUs (AMD EPYC).", "pydefect, finite-size charge corrections, 10 runs: 2 to 5 s each on 4 vCPUs (Intel Xeon), summing to 32 s.", "Its runs, timed or not, include those on the perfect crystal, and any on an element, but not those behind its hull of competing phases."]}}